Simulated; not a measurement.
{"formula": "InZr3Te6", "space_group": "P2_1/m", "property": "Bader charges", "method": {"name": "r²SCAN+rVV10, with Bader's analysis of the density", "program": "our DFT code", "known_error": "In our tests on over 100 crystals, our DFT code's and VASP's mean charges of an element differed by 0.01 e in the median, and by about 0.3 e at most, in perchlorates, where our DFT code's match a calculation with all the electrons."}, "notes": ["Sites are numbered by element in the order of the structure's list, and are given only where an element's atoms differ by 0.05 e or more.", "A Bader charge is not an oxidation state: in a salt it's usually smaller, and in an alloy it also counts how the atoms share the space.", "Our own script averages the atoms' charges, and gives any maximum of the density on a bond between two like atoms of a non-metal or metalloid to those atoms.", "Electrons between the atoms, as in an electride, count as an atom's unless the density has a maximum there.", "The values leave out spin–orbit coupling."], "values": {"mean_charges_e": {"In": 0.6, "Zr": 1.7, "Te": -0.95}, "charges_of_unlike_sites_e": {"Zr1": 1.74, "Zr2": 1.64, "Zr3": 1.72, "Te1": -0.93, "Te2": -0.92, "Te3": -0.87, "Te4": -1.14, "Te5": -0.89, "Te6": -0.95}, "mean_basin_volumes_Å3": {"In": 27.7, "Zr": 15.4, "Te": 38.2}}, "structure": {"cell": {"a": 12.531, "b": 3.988, "c": 12.771, "beta": 108}, "sites": [["In", "2e", 0.1043, 0.25, 0.3836], ["Zr", "2e", 0.1475, 0.25, 0.0394], ["Zr", "2e", 0.5179, 0.25, 0.6364], ["Zr", "2e", 0.708, 0.25, 0.2749], ["Te", "2e", 0.1188, 0.25, 0.6381], ["Te", "2e", 0.3241, 0.25, 0.2503], ["Te", "2e", 0.4537, 0.25, 0.8355], ["Te", "2e", 0.6514, 0.25, 0.48], ["Te", "2e", 0.753, 0.25, 0.0594], ["Te", "2e", 0.9496, 0.25, 0.8505]], "relaxed_in": "r²SCAN+rVV10", "starting_structure": "a calculated one from the Alexandria database"}, "ground_state": {"method": "r²SCAN+rVV10", "program": "our DFT code", "energy_above_hull_meV_per_atom": 71, "magnetic_order": "none"}, "run_times": {"this_property": ["Our DFT code, r²SCAN+rVV10 single point with Bader charges (20 atoms, 160 k-points): 64 s on 16 vCPUs (Intel Xeon)."]}}